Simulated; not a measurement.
{"formula": "Pd6Cu2Ge", "space_group": "C2/m", "property": "orbital make-up of the electronic states", "method": {"name": "r²SCAN, with Löwdin's projections of the states", "program": "our DFT code", "known_error": "In our tests on 61 crystals, our DFT code and VASP agreed within 0.05 eV on a centre and 1 point on a share nine times in ten, but another choice of orbitals often changes a share by 10 to 60% of itself, and typically moves a centre by 0.1 eV, or by 0.3 for an early metal's d and 0.7 for a metal's p."}, "notes": ["Our DFT code projects the states on free atoms' orbitals, made orthogonal by Löwdin's method, and our own script averages over energy, so counts and shares are approximate.", "A shell's centre is the mean energy of the middle 80% of its filled states, over all its element's atoms, and its marks are the means around their 10% and 90% points. Its count includes its share of the bonds, so a formally empty shell has one too.", "Energies are from the Fermi level, and states are counted down to −12 eV, or −17 for Ge 4s and Ge 4p. A shell may have gaps between its marks, so its centre is a mean and needn't be a level. Weight in a distant band can pull a mark far out, and the centre too.", "Densities of states are of both spins, and are converged to about 5%, except beside narrow peaks and in dips. Those at the Fermi level are averaged over about 0.1 eV, so beside a steep edge they take in its tail.", "The rest of the states lies in shells that aren't named, such as most elements' outer s, or in no orbital, as between the atoms. Most metals' empty p shells aren't projected on, so their neighbours' counts and shares take in part of that weight."], "structure": {"cell": {"a": 8.252, "b": 3.986, "c": 7.913, "beta": 101.67}, "sites": [["Pd", "4i", 0.0098, 0, 0.3166], ["Pd", "4i", 0.3376, 0, 0.4446], ["Pd", "4i", 0.3481, 0, 0.0959], ["Cu", "4i", 0.3133, 0, 0.7623], ["Ge", "2a", 0, 0, 0]], "relaxed_in": "r²SCAN", "starting_structure": "a calculated one from the Alexandria database"}, "values": {"filled_shells": {"Pd 4d": {"electrons_per_atom": 9.4, "centre_eV": -2.85, "lower_mark_eV": -4.9, "upper_mark_eV": -0.8}, "Cu 3d": {"electrons_per_atom": 9.8, "centre_eV": -2.25, "lower_mark_eV": -3.9, "upper_mark_eV": -1.0}, "Ge 4s": {"electrons_per_atom": 1.4, "centre_eV": -9.48, "lower_mark_eV": -10.7, "upper_mark_eV": -2.5}, "Ge 4p": {"electrons_per_atom": 2.7, "centre_eV": -4.58, "lower_mark_eV": -6.3, "upper_mark_eV": -1.3}}, "states_at_the_fermi_level_per_eV_per_atom": 0.39, "mean_states_per_eV_per_atom_in_ranges_from_the_fermi_level": {"−1.5 to 0 eV": 1.39, "−0.3 to 0 eV": 0.56, "0 to 0.3 eV": 0.36, "0 to 1.5 eV": 0.34}, "shares_at_the_fermi_level_percent": {"Pd 4d": 67, "Ge 4p": 8, "Cu 3d": 8, "Ge 4s": 3, "the rest": 15}, "states_at_the_fermi_level_per_eV_per_atom_of_its_element": {"Pd 4d": 0.39, "Cu 3d": 0.14, "Ge 4s": 0.096, "Ge 4p": 0.28}}, "ground_state": {"method": "r²SCAN", "program": "our DFT code", "energy_above_hull_meV_per_atom": 38, "magnetic_order": "none"}, "notes_on_the_results": {"notes": ["Within 1.5 eV of the Fermi level the density of states, per eV and atom and averaged over about 0.1 eV, is highest (1.93) at −1.35 eV. Within 1.5 eV of the Fermi level it is lowest (0.27) at the upper end of that range."]}, "run_times": {"this_property": ["Our DFT code, r²SCAN single point with density of states (9 atoms, 500 k-points, 2,916-point k-mesh for the density of states): 49 s on 16 vCPUs (AMD EPYC)."]}}